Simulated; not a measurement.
{"formula": "C8H10FN3O5", "space_group": "P2_1", "property": "orbital make-up of the electronic states", "method": {"name": "r²SCAN+rVV10, with Löwdin's projections of the states", "program": "our DFT code", "known_error": "In our tests on 61 crystals, our DFT code and VASP agreed within 0.05 eV on a centre and 1 point on a share nine times in ten, but another choice of orbitals often changes a share by 10 to 60% of itself, and typically moves a centre by 0.1 eV, or by 0.3 for an early metal's d and 0.7 for a metal's p."}, "notes": ["Our DFT code projects the states on free atoms' orbitals, made orthogonal by Löwdin's method, and our own script averages over energy, so counts and shares are approximate.", "A shell's centre is the mean energy of the middle 80% of its filled states, over all its element's atoms, and its marks are the means around their 10% and 90% points. Its count includes its share of the bonds, so a formally empty shell has one too.", "Energies are from the valence-band top, and states are counted down to −12 eV. A shell may have gaps between its marks, so its centre is a mean and needn't be a level. Weight in a distant band can pull a mark far out, and the centre too.", "The shares of the highest filled and the lowest empty state are means over any states that are degenerate with them. Those within 0.3 eV can differ, since a flatter band nearby can outweigh that state.", "The rest of the states lies in shells that aren't named, such as most elements' outer s, or in no orbital, as between the atoms.", "The remaining notes are on the crystal's structure and ground state.", "In a crystal of molecules, the gap in r²SCAN+rVV10 was typically 35 to 45% narrower than by G₀W₀ in our tests."], "caution": "Some of these results are doubtful; see the notes after them.", "structure": {"cell": {"a": 4.734, "b": 10.743, "c": 9.391, "beta": 98.61}, "sites": [["C", "2a", 0.1122, 0, 0.366], ["C", "2a", 0.1643, 0.028, 0.8904], ["C", "2a", 0.1967, 0.0948, 0.2604], ["C", "2a", 0.2517, 0.402, 0.2016], ["C", "2a", 0.253, 0.3647, 0.0524], ["C", "2a", 0.243, 0.772, 0.3858], ["C", "2a", 0.3382, 0.0184, 0.1527], ["C", "2a", 0.3478, 0.9024, 0.3667], ["H", "2a", 0.0075, 0.5065, 0.323], ["H", "2a", 0.0949, 0.4599, 0.6777], ["H", "2a", 0.0564, 0.7538, 0.3042], ["H", "2a", 0.179, 0.7641, 0.4923], ["H", "2a", 0.2624, 0.1002, 0.5341], ["H", "2a", 0.3503, 0.1617, 0.3152], ["H", "2a", 0.4139, 0.3001, 0.0266], ["H", "2a", 0.4996, 0.175, 0.7206], ["H", "2a", 0.5086, 0.0687, 0.1117], ["H", "2a", 0.4726, 0.424, 0.5493], ["O", "2a", 0.0888, 0.0511, 0.5019], ["O", "2a", 0.3517, 0.1028, 0.8725], ["O", "2a", 0.4255, 0.3667, 0.3028], ["O", "2a", 0.4462, 0.9118, 0.2277], ["O", "2a", 0.4578, 0.681, 0.3773], ["N", "2a", 0.0304, 0.4817, 0.2191], ["N", "2a", 0.0685, 0.403, 0.9472], ["N", "2a", 0.1351, 0.9826, 0.0256], ["F", "2a", 0.0353, 0.6632, 0.8074]], "relaxed_in": "r²SCAN+rVV10", "starting_structure": "a measured one from the Crystallography Open Database"}, "values": {"filled_shells": {"C 2p": {"electrons_per_atom": 2.4, "centre_eV": -5.51, "lower_mark_eV": -9.5, "upper_mark_eV": -1.4}, "H 1s": {"electrons_per_atom": 0.6, "centre_eV": -5.47, "lower_mark_eV": -9.9, "upper_mark_eV": -1.5}, "O 2p": {"electrons_per_atom": 4.7, "centre_eV": -3.2, "lower_mark_eV": -7.5, "upper_mark_eV": -0.3}, "N 2p": {"electrons_per_atom": 3.3, "centre_eV": -5.06, "lower_mark_eV": -10.5, "upper_mark_eV": -0.7}, "F 2p": {"electrons_per_atom": 5.3, "centre_eV": -4.82, "lower_mark_eV": -8.2, "upper_mark_eV": -2.3}}, "shares_within_0.3_eV_of_the_valence_band_top_percent": {"O 2p": 60, "C 2p": 21, "N 2p": 9, "H 1s": 5, "F 2p": 2, "the rest": 3}, "shares_within_0.3_eV_of_the_conduction_band_bottom_percent": {"N 2p": 47, "C 2p": 36, "O 2p": 12, "the rest": 4}, "shares_of_the_highest_filled_state_percent": {"O 2p": 67, "C 2p": 19, "N 2p": 5, "H 1s": 5, "F 2p": 1, "the rest": 3}, "shares_of_the_lowest_empty_state_percent": {"N 2p": 47, "C 2p": 35, "O 2p": 13, "the rest": 4}}, "ground_state": {"method": "r²SCAN+rVV10", "program": "our DFT code", "energy_above_hull_meV_per_atom": 286, "magnetic_order": "none"}, "notes_on_the_results": {"notes": ["What a shell has below the lowest energy that is counted, as in the 2s bands of N, O and F, is left out, so its count can be short. That limit may run through a band here, so the marks and centres of N 2p may depend on it.", "The remaining notes are on the crystal's structure and ground state.", "Its volume ends 7% smaller than in the measured structure from which it began. The calculation leaves out thermal and zero-point expansion."]}, "run_times": {"this_property": ["Our DFT code, r²SCAN+rVV10 single point with density of states (54 atoms, 54 k-points, 432-point k-mesh for the density of states): 1.8 min on 16 vCPUs (AMD EPYC)."]}}